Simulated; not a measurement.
{"formula": "NaCo(CO3)(PO4)", "space_group": "P2_1", "property": "magnetic ordering temperature, exchange couplings and magnons", "method": {"name": "r²SCAN+U (U = 2.3 eV on Co) fit to collinear orders' energies, with a classical Monte Carlo", "program": "The DFT code and UppASD 6.0.2", "known_error": "On oxides and fluorides with a U it was mostly too low, and came within a quarter of the measured ordering temperature for 7 of 9 in our first test but only 1 of 11 in a second, where it gave 0.1 to 2 times the measured one, and it was far too high for a ferromagnetic iodide."}, "notes": ["These values belong to the calculated collinear order, which may well not be the real one, and another order would have others.", "The couplings are from the energies of collinear orders, with the relaxed crystal held. 16 runs were made, in cells of up to 44 atoms. The k-meshes have 18 to 36 points.", "The model leaves out anisotropy, which can hold a collinear order against a small gain.", "The Curie–Weiss temperature is much rougher than an ordering temperature, and can have the wrong sign where couplings compete.", "A coupling's neighbours are the number of such pairs that an atom of its first site has, on average.", "With the same couplings, quantum spins S would have mean-field and Curie–Weiss temperatures (S + 1)/S times as large as these classical ones.", "With a U the couplings and magnons may still be too strong. Classical spins order too low, which can hide that in the temperature.", "The remaining notes are on the crystal's structure and ground state.", "In our tests on oxides, the gap in r²SCAN with a U missed measured ones by 0.5 eV on average, and was about as often too wide as too narrow.", "r²SCAN+U can choose the wrong magnetic order, or give one to a crystal that really has none."], "caution": "Some of these results are doubtful; see the notes after them.", "structure": {"cell": {"a": 4.973, "b": 6.018, "c": 9.151, "beta": 89.21}, "sites": [["Na", "2a", 0.212, 0, 0.2691], ["Co", "2a", 0.227, 0.8202, 0.8432], ["C", "2a", 0.3311, 0.8219, 0.5943], ["P", "2a", 0.2927, 0.3147, 0.9347], ["O", "2a", 0.0882, 0.8152, 0.6511], ["O", "2a", 0.1279, 0.3082, 0.0756], ["O", "2a", 0.2247, 0.5114, 0.8323], ["O", "2a", 0.2275, 0.122, 0.8294], ["O", "2a", 0.3899, 0.8326, 0.4651], ["O", "2a", 0.4052, 0.8229, 0.0304], ["O", "2a", 0.5047, 0.8166, 0.7023]], "relaxed_in": "r²SCAN+U (U = 2.3 eV on Co)", "starting_structure": "a calculated one from the Materials Project"}, "values": {"neel_temperature_K": null, "mean_field_temperature_K": null, "curie_weiss_temperature_K": -15, "model_keeps_the_order": false, "magnon_bandwidth_meV": null, "mean_spins_with_what_they_induce_μB": {"Co": 1.0}, "chief_couplings": [{"pair": "Co–Co", "distance_Å": 4.71, "neighbours": 2, "spins": "half opposed", "J_meV": -0.05}, {"pair": "Co–Co", "distance_Å": 4.97, "neighbours": 2, "spins": "parallel", "J_meV": 0.18}, {"pair": "Co–Co", "distance_Å": 4.99, "neighbours": 2, "spins": "half opposed", "J_meV": -0.49}, {"pair": "Co–Co", "distance_Å": 6.02, "neighbours": 2, "spins": "opposed", "J_meV": -1.53}, {"pair": "Co–Co", "distance_Å": 7.35, "neighbours": 2, "spins": "half opposed", "J_meV": 0.0}, {"pair": "Co–Co", "distance_Å": 7.44, "neighbours": 2, "spins": "half opposed", "J_meV": -0.01}, {"pair": "Co–Co", "distance_Å": 7.81, "neighbours": 2, "spins": "opposed", "J_meV": 0.01}]}, "ground_state": {"method": "r²SCAN+U", "program": "dft", "energy_above_hull_meV_per_atom": 89, "magnetic_order": "antiferromagnetic"}, "notes_on_the_results": {"notes": ["They are fitted to E = −Σ J e·e over pairs of unit vectors, so a positive J favours parallel spins. There are 7 couplings, out to 7.8 Å, which take in those of longer bonds. The fit has no separate term for one bond within that reach, at 7.81 Å, so its coupling is either missing or taken in by others. The fit misses the energies by 0.00 meV per spin, where those energies span 3.9 meV per spin.", "All of one atom's couplings add up to: Co +3.42 meV. In such a sum each counts as positive where it favours this order. In the model, parallel spins lie 3.6 meV per spin above this order, with the structure held.", "Cooled in UppASD, the model ends in a spiral or canted state, 0.03 meV per spin below this order. That gain is 1.4% of the cooled state's energy. In that state the Co–Co pairs at 4.99 Å that are parallel in this order have a mean cosine of −0.09, and the Co–Co pairs at 4.99 Å that are opposed in this order have a mean cosine of −0.09.", "In a classical Monte Carlo (UppASD) the cooled state orders at 3.9 K, against 13 K in mean field. Since that state isn't the collinear order that was calculated, neither of its temperatures is given as a value. In one direction its order has next to no stiffness, since its layers or chains are hardly coupled or since couplings cancel, and a lone layer or chain of such spins never quite orders. So the Monte Carlo's figure is only an estimate: the temperature at which the order spreads across the finite sample that was simulated, or across one of its layers. Whether and where the real crystal orders would depend on its anisotropy and on quantum fluctuations, which are left out.", "The remaining notes are on the crystal's structure and ground state.", "The crystal's relaxation moved far from the starting structure."]}, "run_times": {"this_property": ["r²SCAN+U single point, 15 runs (spin-polarised): from 8 s (22 atoms, 36 k-points) to 29 s (44 atoms, 24 k-points) on 16 vCPUs (AMD EPYC), summing to 3.7 min.", "r²SCAN+U single point (22 atoms, 36 k-points, spin-polarised): 17 s on 4 vCPUs (AMD EPYC).", "UppASD, classical Heisenberg Monte Carlo temperature scan with the model's ground state (4 spins and 28 couplings per cell, supercells of some thousands of spins): 44 s on 16 vCPUs (AMD EPYC).", "Together these used 72 vCPU-minutes."]}}